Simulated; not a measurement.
{"material": "amorphous SiO₂/largely crystalline HfO₂ with an oxide layer of Th", "family": "dipole layers between amorphous silica and largely crystalline hafnia", "design": {"dopant": "Th", "codopant": null, "share": 50}, "added_cations_1e14_per_cm2": {"Th": 7.26}, "method": "Learned potentials made this structure. NEP89 quenched the two films, and PET-MAD relaxed them, and then, with every mass set to 25 u, melted the middle of the stack at 5000 K, held it at 3200 K for 4.5 ps, cooled it to 1400 K in 9 ps and then to 100 K, and relaxed it. r²SCAN at 500 eV (PAW, Γ point, dipole correction) then relaxed it for up to 12 steps, towards 0.12 eV/Å. Atoms tagged 0 stayed where the potentials put them, and those tagged 2 moved as one body. The undoped stacks' and crystalline oxides' values were calculated beforehand in the DFT code, with the same PAW files. A threshold shift is the vacuum step of a blank, which is the same stack with a layer of HfO₂, less this stack's.", "check_against_measurements": "This method missed its check: for six elements, differences between mean shifts were 0.32 V off, where 0.25 was allowed and predicting no change gives 0.44. That supports a large change's direction, and not its size. The other quantities are unchecked. No measured shift was compared for Th.", "limits": "There is no silicon channel, gate metal or fixed charge, and the layer was put at the interface by hand. The potentials have no explicit long-range electrostatics. PET-MAD's energies favour large dipoles more than r²SCAN's do, so it probably exaggerates differences between layers. The slab's free faces can set its gap. The melt's height is fixed by an assumed volume for each oxide, which the added thickness mostly repeats.", "note": "This is one small glass. Its step scatters from glass to glass by 0.6 to 1.2 V, depending on the layer, so only the mean of many is a prediction. A state's shares are as the DFT code divides it among the atoms, and another division would give other shares.", "zero_of_the_shifts": "The blank only adds HfO₂ to HfO₂, which should shift nothing, yet its vacuum step lies 0.26 ± 0.05 V from that of the stack with no layer, for an unknown cause. So the zero of these shifts is unsure by about that much, and those from the blank were mostly more negative than the measured ones.", "threshold_shift_of_all_cells_V": {"mean": -0.469, "standard_error": 0.066, "cells": 127, "mean_from_the_stack_with_no_layer": -0.197}, "r2SCAN": {"vacuum_step_hafnia_less_silica_eV": -0.463, "slab_gap_eV": 4.191, "highest_filled_state_shares": {"Si": 0.0, "O": 0.94, "Hf": 0.03, "Th": 0.02}, "lowest_empty_state_shares": {"Si": 0.01, "O": 0.4, "Hf": 0.4, "Th": 0.19}, "threshold_shift_V": -0.91, "largest_force_left_eV_per_angstrom": 0.092, "dopants": {"Th": {"effective_coordination_number": 5.93, "oxygen_bond_angstrom": 2.363, "share_of_its_oxygens_on_Si": 0.42, "share_of_its_oxygens_on_Hf": 0.61}}, "Si_O_Si_bridges": 39, "oxygens_on_one_Si": 17, "O_O_bonds": 0}, "structure_from_the_learned_potentials": {"cell_angstrom": [10.5, 10.5, 30.0], "elements": "Si Si Si O Si O Si O O O O Si Si Si Si O O Si O Si Si O O Si O Si O O Si O O Si O Si O Si Si O Si Si Si O O O O O O O O Si O O O O Si O O O O O O O O O O O O O O O O O O Hf Hf O O O O O O O O O Hf O O O O O O O O Hf O O O Hf O Hf O O Hf O Hf Hf Hf O O O Hf O O Hf Hf O O Hf O O Hf Hf O O O Hf Hf O O Hf Hf O Hf O O O O Hf Hf O O Hf O O O O O Th O Th Th O O O O O O Th O Th Th Th O O O O O Th", "tags": "101111000111011101011101101001101000010001110000010101001001000001010111211112112111222122212111221211221122222222112222112121111211212112121221111111111111111111111111", "positions_angstrom": [[3.141, 7.444, 11.152], [4.583, 10.281, 6.336], [6.073, 6.972, 11.487], [10.311, 10.054, 15.336], [7.295, 8.522, 13.889], [8.258, 3.927, 10.312], [7.96, 3.932, 8.722], [3.571, 0.845, 5.578], [2.392, 4.998, 7.84], [1.049, 1.95, 15.551], [5.927, 7.031, 9.865], [8.269, 5.226, 11.277], [2.43, 1.911, 6.095], [4.407, 2.788, 10.697], [5.611, 2.62, 13.174], [3.42, 1.059, 10.413], [4.439, 0.126, 7.939], [10.291, 4.701, 13.661], [9.932, 1.533, 7.594], [10.009, 10.32, 10.939], [1.034, 0.445, 15.971], [3.135, 8.961, 10.564], [4.771, 2.489, 9.117], [2.51, 10.312, 11.243], [3.172, 6.433, 9.897], [3.667, 1.329, 8.741], [1.95, 7.126, 12.195], [2.744, 3.464, 5.667], [8.448, 7.494, 6.893], [6.933, 8.086, 12.306], [0.95, 0.199, 17.602], [3.612, 7.319, 6.623], [9.303, 7.088, 18.935], [7.721, 10.218, 6.155], [0.664, 5.128, 5.974], [2.115, 6.365, 8.672], [6.062, 6.389, 8.362], [1.074, 0.218, 10.647], [2.249, 4.91, 6.215], [8.604, 1.15, 8.448], [9.87, 1.815, 5.991], [4.652, 1.314, 13.225], [6.018, 7.919, 14.756], [8.722, 6.473, 10.347], [9.361, 3.34, 5.653], [0.924, 1.578, 5.526], [7.606, 2.42, 8.263], [9.434, 7.773, 8.171], [8.337, 8.736, 5.853], [9.856, 7.388, 9.658], [4.711, 6.505, 7.501], [3.381, 3.783, 11.325], [7.852, 10.403, 7.767], [9.694, 0.049, 12.487], [9.651, 4.77, 6.397], [9.295, 4.494, 7.969], [0.701, 6.515, 9.44], [6.132, 10.405, 5.809], [3.072, 6.178, 5.567], [7.078, 2.506, 13.765], [4.128, 8.732, 6.037], [7.008, 7.414, 7.587], [8.808, 6.131, 6.063], [6.715, 4.896, 8.351], [2.352, 7.602, 7.633], [9.119, 10.242, 19.033], [8.712, 0.802, 5.411], [9.992, 8.712, 10.573], [2.51, 1.845, 7.722], [9.061, 0.707, 9.937], [6.758, 5.536, 11.806], [9.248, 5.104, 12.503], [8.644, 1.676, 24.515], [4.047, 6.891, 20.08], [7.908, 0.218, 20.526], [7.097, 9.363, 17.055], [3.651, 3.553, 18.675], [8.614, 3.427, 22.561], [2.71, 7.156, 14.778], [0.348, 2.64, 19.119], [0.959, 8.662, 24.589], [10.185, 5.053, 20.912], [4.847, 3.808, 14.004], [4.534, 5.011, 20.789], [4.768, 5.164, 23.045], [8.647, 8.668, 24.525], [8.611, 10.415, 22.569], [0.32, 6.048, 14.429], [5.888, 3.418, 22.749], [3.398, 1.669, 24.527], [8.617, 6.926, 22.56], [4.519, 9.082, 16.712], [0.644, 6.921, 22.76], [9.007, 3.414, 20.308], [2.084, 6.177, 20.224], [7.395, 2.122, 20.302], [3.399, 8.659, 24.515], [7.358, 6.917, 24.142], [4.687, 1.827, 20.899], [10.024, 5.172, 23.046], [3.78, 0.234, 18.43], [6.122, 4.543, 18.099], [7.352, 3.422, 24.141], [3.365, 6.898, 22.567], [5.735, 3.367, 19.824], [5.697, 0.217, 17.719], [10.024, 8.667, 23.058], [3.358, 10.421, 22.57], [3.359, 3.409, 22.561], [3.397, 5.155, 24.521], [10.024, 1.67, 23.054], [0.957, 1.67, 24.584], [0.954, 5.17, 24.579], [7.355, 10.419, 24.149], [5.742, 7.425, 16.774], [4.376, 8.669, 20.92], [0.636, 3.42, 22.763], [2.109, 10.416, 24.159], [6.208, 8.665, 24.573], [0.637, 10.417, 22.775], [2.59, 9.212, 17.641], [0.529, 0.523, 19.634], [6.203, 5.168, 24.571], [4.525, 5.893, 16.455], [8.644, 5.176, 24.512], [7.54, 5.827, 18.788], [2.389, 6.188, 16.623], [5.82, 7.068, 18.918], [1.101, 4.034, 12.998], [2.107, 6.912, 24.152], [0.22, 6.958, 20.361], [10.206, 8.728, 21.001], [4.767, 1.669, 23.051], [7.293, 4.664, 20.45], [6.205, 1.675, 24.574], [1.946, 9.454, 19.611], [9.736, 1.489, 20.979], [4.775, 8.663, 23.049], [3.708, 0.084, 20.441], [5.883, 10.419, 22.765], [3.206, 7.35, 18.215], [2.108, 3.416, 24.15], [5.89, 6.914, 22.75], [2.666, 4.414, 15.584], [8.757, 8.143, 14.483], [7.659, 6.752, 16.91], [1.036, 7.949, 16.704], [10.328, 3.456, 16.887], [2.366, 10.057, 15.615], [2.968, 5.038, 13.392], [9.117, 8.582, 17.088], [2.101, 1.406, 20.579], [1.086, 5.147, 17.685], [6.997, 10.132, 14.008], [4.508, 7.054, 12.025], [8.828, 4.235, 18.457], [5.022, 1.153, 15.94], [4.741, 3.518, 16.58], [6.198, 10.246, 19.686], [2.251, 3.734, 20.307], [0.885, 8.197, 14.079], [4.539, 10.067, 14.453], [5.842, 2.128, 18.176], [9.556, 3.692, 14.672], [8.865, 1.73, 16.413], [2.566, 10.037, 12.825], [5.765, 2.752, 11.528], [8.797, 1.318, 14.318]]}, "structure_after_r2SCAN": {"cell_angstrom": [10.5, 10.5, 30.0], "elements": "Si Si Si O Si O Si O O O O Si Si Si Si O O Si O Si Si O O Si O Si O O Si O O Si O Si O Si Si O Si Si Si O O O O O O O O Si O O O O Si O O O O O O O O O O O O O O O O O O Hf Hf O O O O O O O O O Hf O O O O O O O O Hf O O O Hf O Hf O O Hf O Hf Hf Hf O O O Hf O O Hf Hf O O Hf O O Hf Hf O O O Hf Hf O O Hf Hf O Hf O O O O Hf Hf O O Hf O O O O O Th O Th Th O O O O O O Th O Th Th Th O O O O O Th", "tags": "101111000111011101011101101001101000010001110000010101001001000001010111211112112111222122212111221211221122222222112222112121111211212112121221111111111111111111111111", "positions_angstrom": [[3.137, 7.41, 11.12], [4.583, 10.281, 6.336], [6.066, 6.962, 11.445], [10.355, 9.819, 15.247], [7.394, 8.344, 13.79], [8.266, 3.908, 10.311], [7.96, 3.932, 8.722], [3.571, 0.845, 5.578], [2.392, 4.998, 7.84], [1.191, 1.675, 15.413], [5.916, 7.047, 9.837], [8.244, 5.202, 11.281], [2.43, 1.911, 6.095], [4.459, 2.712, 10.697], [5.632, 2.362, 13.12], [3.438, 1.015, 10.395], [4.439, 0.126, 7.939], [10.269, 4.511, 13.587], [9.932, 1.533, 7.594], [10.036, 10.299, 10.892], [1.103, 0.18, 15.862], [3.098, 8.91, 10.482], [4.771, 2.489, 9.117], [2.506, 10.26, 11.192], [3.194, 6.388, 9.876], [3.667, 1.329, 8.741], [1.934, 7.037, 12.124], [2.744, 3.464, 5.667], [8.448, 7.494, 6.893], [6.999, 8.056, 12.185], [1.047, -0.081, 17.483], [3.612, 7.319, 6.623], [9.4, 6.833, 18.79], [7.721, 10.218, 6.155], [0.664, 5.128, 5.974], [2.115, 6.365, 8.672], [6.062, 6.389, 8.362], [1.089, 0.212, 10.58], [2.249, 4.91, 6.215], [8.604, 1.15, 8.448], [9.87, 1.815, 5.991], [4.768, 1.002, 13.007], [6.122, 7.668, 14.597], [8.742, 6.444, 10.362], [9.361, 3.34, 5.653], [0.924, 1.578, 5.526], [7.606, 2.42, 8.263], [9.434, 7.773, 8.171], [8.337, 8.736, 5.853], [9.857, 7.365, 9.654], [4.711, 6.505, 7.501], [3.428, 3.717, 11.288], [7.852, 10.403, 7.767], [9.721, 0.022, 12.433], [9.651, 4.77, 6.397], [9.295, 4.494, 7.969], [0.703, 6.499, 9.433], [6.132, 10.405, 5.809], [3.072, 6.178, 5.567], [7.028, 2.322, 13.863], [4.128, 8.732, 6.037], [7.008, 7.414, 7.587], [8.808, 6.131, 6.063], [6.715, 4.896, 8.351], [2.352, 7.602, 7.633], [9.177, 9.96, 18.85], [8.712, 0.802, 5.411], [10.013, 8.695, 10.548], [2.51, 1.845, 7.722], [9.063, 0.692, 9.926], [6.71, 5.504, 11.75], [9.152, 5.078, 12.567], [8.752, 1.434, 24.297], [4.18, 6.651, 19.924], [7.969, -0.025, 20.33], [7.147, 9.104, 16.877], [3.824, 3.242, 18.493], [8.722, 3.185, 22.343], [2.743, 6.886, 14.674], [0.421, 2.364, 18.925], [1.067, 8.42, 24.37], [10.314, 4.801, 20.693], [4.76, 3.509, 13.895], [4.659, 4.77, 20.569], [4.876, 4.922, 22.827], [8.755, 8.426, 24.306], [8.719, 10.173, 22.351], [0.37, 5.747, 14.478], [5.996, 3.176, 22.53], [3.506, 1.427, 24.309], [8.724, 6.684, 22.341], [4.587, 8.805, 16.525], [0.752, 6.679, 22.541], [9.109, 3.156, 20.09], [2.213, 5.981, 20.089], [7.507, 1.873, 20.055], [3.507, 8.417, 24.297], [7.466, 6.675, 23.923], [4.83, 1.566, 20.695], [10.132, 4.93, 22.828], [3.86, -0.035, 18.232], [6.247, 4.289, 17.872], [7.46, 3.18, 23.923], [3.472, 6.656, 22.349], [5.833, 3.113, 19.604], [5.766, -0.035, 17.519], [10.132, 8.425, 22.84], [3.466, 10.179, 22.352], [3.467, 3.167, 22.343], [3.505, 4.913, 24.303], [10.132, 1.428, 22.835], [1.065, 1.428, 24.365], [1.062, 4.928, 24.361], [7.463, 10.177, 23.931], [5.811, 7.149, 16.62], [4.514, 8.435, 20.725], [0.744, 3.178, 22.544], [2.216, 10.174, 23.94], [6.316, 8.423, 24.355], [0.745, 10.175, 22.557], [2.679, 8.922, 17.496], [0.634, 0.191, 19.519], [6.311, 4.926, 24.352], [4.58, 5.613, 16.262], [8.752, 4.934, 24.294], [7.65, 5.558, 18.581], [2.473, 5.905, 16.54], [5.937, 6.813, 18.738], [1.026, 3.913, 12.777], [2.215, 6.67, 23.934], [0.357, 6.725, 20.186], [10.342, 8.527, 20.78], [4.875, 1.427, 22.833], [7.403, 4.402, 20.236], [6.313, 1.433, 24.356], [2.061, 9.142, 19.454], [9.825, 1.227, 20.78], [4.883, 8.421, 22.83], [3.838, -0.15, 20.239], [5.991, 10.177, 22.546], [3.356, 7.08, 18.051], [2.216, 3.174, 23.932], [5.998, 6.672, 22.532], [2.626, 4.141, 15.485], [8.874, 7.92, 14.282], [7.748, 6.531, 16.735], [1.094, 7.632, 16.644], [10.502, 3.212, 16.744], [2.393, 9.738, 15.476], [2.923, 4.824, 13.317], [9.179, 8.367, 17.029], [2.213, 1.151, 20.325], [1.416, 4.756, 17.821], [7.095, 9.939, 13.994], [4.516, 7.112, 12.002], [8.975, 4.016, 18.24], [5.012, 0.88, 15.754], [4.824, 3.23, 16.39], [6.266, 10.005, 19.479], [2.284, 3.542, 19.974], [0.89, 7.954, 14.031], [4.562, 9.775, 14.296], [5.986, 1.865, 17.94], [9.604, 3.406, 14.544], [9.07, 1.516, 16.381], [2.552, 9.923, 12.757], [5.834, 2.658, 11.501], [8.813, 1.108, 14.282]]}, "run_times": ["melt and quench of 2 cells with the learned potential PET-MAD, 64 runs (168 atoms): 2,776 to 5,001 s each on 4 vCPUs (AMD EPYC, Intel Xeon).", "r²SCAN relaxation, 127 runs (168 atoms): 162 to 802 s each on 16 vCPUs (AMD EPYC, Intel Xeon).", "HSE06 single point, 4 runs (168 atoms): 509 to 933 s each on 16 vCPUs (AMD EPYC, Intel Xeon)."]}